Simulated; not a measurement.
{"formula": "CaMnO3", "space_group": "P6_322", "property": "Bader charges", "method": {"name": "r²SCAN+U (U = 1.7 eV on Mn), with Bader's analysis of the density", "program": "our DFT code", "known_error": "In our tests on over 100 crystals, our DFT code's and VASP's mean charges of an element differed by 0.01 e in the median, and by about 0.3 e at most, in perchlorates, where our DFT code's match a calculation with all the electrons."}, "notes": ["A Bader charge is not an oxidation state: in a salt it's usually smaller, and in an alloy it also counts how the atoms share the space.", "Our own script averages the atoms' charges, and gives any maximum of the density on a bond between two like atoms of a non-metal or metalloid to those atoms.", "The remaining notes are on the crystal's structure and ground state.", "In our tests on oxides, the gap in r²SCAN with a U missed measured ones by 0.5 eV on average, and was about as often too wide as too narrow.", "r²SCAN+U can choose the wrong magnetic order, or give one to a crystal that really has none."], "caution": "The crystal's structure or ground state is in some doubt; see the notes after the results.", "values": {"mean_charges_e": {"Ca": 1.63, "Mn": 1.94, "O": -1.19}, "mean_basin_volumes_Å3": {"Ca": 12.2, "Mn": 6.7, "O": 14.8}}, "structure": {"cell": {"a": 5.448, "c": 4.911}, "sites": [["Ca", "2c", "1/3", "2/3", 0.25], ["Mn", "2b", 0, 0, 0.25], ["O", "6g", 0.7329, 0, 0]], "relaxed_in": "r²SCAN+U (U = 1.7 eV on Mn)", "starting_structure": "a calculated one from the Alexandria database"}, "ground_state": {"method": "r²SCAN+U", "program": "our DFT code", "energy_above_hull_meV_per_atom": 25, "magnetic_order": "antiferromagnetic"}, "notes_on_the_results": {"notes": ["The remaining notes are on the crystal's structure and ground state.", "Another structure of this formula, one from the Materials Project in space group Pnma, lies 12 meV per atom below the crystal."]}, "run_times": {"this_property": ["Our DFT code, r²SCAN+U single point with Bader charges (10 atoms, 392 k-points, spin-polarised): 33 s on 4 vCPUs (AMD EPYC)."]}}